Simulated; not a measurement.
{"formula": "TlYSi2O6", "space_group": "C2/c", "property": "orbital make-up of the electronic states", "method": {"name": "r²SCAN, with Löwdin's projections of the states", "program": "our DFT code", "known_error": "In our tests on 61 crystals, our DFT code and VASP agreed within 0.05 eV on a centre and 1 point on a share nine times in ten, but another choice of orbitals often changes a share by 10 to 60% of itself, and typically moves a centre by 0.1 eV, or by 0.3 for an early metal's d and 0.7 for a metal's p."}, "notes": ["Our DFT code projects the states on free atoms' orbitals, made orthogonal by Löwdin's method, and our own script averages over energy, so counts and shares are approximate.", "A shell's centre is the mean energy of the middle 80% of its filled states, over all its element's atoms, and its marks are the means around their 10% and 90% points. Its count includes its share of the bonds, so a formally empty shell has one too.", "What a shell has below the lowest energy that is counted, as in the 2s bands of N, O and F, is left out, so its count can be short.", "Energies are from the valence-band top, and states are counted down to −12 eV, or −17 for Tl 6s. A shell may have gaps between its marks, so its centre is a mean and needn't be a level. Weight in a distant band can pull a mark far out, and the centre too.", "The shares of the highest filled and the lowest empty state are means over any states that are degenerate with them. Those within 0.3 eV can differ, since a flatter band nearby can outweigh that state.", "The rest of the states lies in shells that aren't named, such as most elements' outer s, or in no orbital, as between the atoms. Most metals' empty p shells aren't projected on, so their neighbours' counts and shares take in part of that weight.", "The d shell of Y is wide enough to take in part of the neighbours' states, so its weight in the filled states can be too high.", "These states are calculated without spin–orbit coupling, which would split Tl 6p.", "The remaining notes are on the crystal's structure and ground state.", "The gap in r²SCAN is typically 20 to 30% too narrow, by our tests.", "With spin–orbit coupling a gap in r²SCAN is usually too narrow, so it needn't be nearer the real one than the gap without."], "structure": {"cell": {"a": 10.272, "b": 9.957, "c": 5.426, "beta": 101.57}, "sites": [["Tl", "4e", 0, 0.1829, 0.25], ["Y", "4e", 0, 0.618, 0.25], ["Si", "8f", 0.2187, 0.0803, 0.7977], ["O", "8f", 0.121, 0.4376, 0.1354], ["O", "8f", 0.154, 0.2263, 0.7495], ["O", "8f", 0.1637, 0.0081, 0.035]], "relaxed_in": "r²SCAN", "starting_structure": "a calculated one from the Alexandria database"}, "values": {"filled_shells": {"Tl 6s": {"electrons_per_atom": 1.8, "centre_eV": -2.47, "lower_mark_eV": -5.4, "upper_mark_eV": -0.2}, "Tl 6p": {"electrons_per_atom": 0.5, "centre_eV": -2.96, "lower_mark_eV": -4.8, "upper_mark_eV": -1.5}, "Y 4d": {"electrons_per_atom": 1.2, "centre_eV": -3.43, "lower_mark_eV": -5.4, "upper_mark_eV": -1.5}, "Si 3p": {"electrons_per_atom": 0.9, "centre_eV": -4.84, "lower_mark_eV": -7.4, "upper_mark_eV": -2.3}, "O 2p": {"electrons_per_atom": 5.1, "centre_eV": -2.95, "lower_mark_eV": -6.2, "upper_mark_eV": -1.0}}, "shares_within_0.3_eV_of_the_valence_band_top_percent": {"O 2p": 60, "Tl 6s": 36, "Si 3p": 1, "Y 4d": 1, "the rest": 2}, "shares_within_0.3_eV_of_the_conduction_band_bottom_percent": {"Tl 6p": 49, "Y 4d": 25, "O 2p": 7, "Si 3p": 3, "Tl 6s": 1, "the rest": 15}, "shares_of_the_highest_filled_state_percent": {"O 2p": 61, "Tl 6s": 36, "the rest": 2}, "shares_of_the_lowest_empty_state_percent": {"Tl 6p": 46, "Y 4d": 23, "O 2p": 5, "Si 3p": 4, "the rest": 22}}, "ground_state": {"method": "r²SCAN", "program": "our DFT code", "energy_above_hull_meV_per_atom": 48, "magnetic_order": "none"}, "run_times": {"this_property": ["Our DFT code, r²SCAN single point with density of states (20 atoms, 80 k-points, 704-point k-mesh for the density of states): 42 s on 16 vCPUs (Intel Xeon)."]}}